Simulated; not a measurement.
{"formula": "BaCuOsO5", "space_group": "C2/c", "property": "band gap", "method": {"name": "HSE06, without phonons or spin–orbit coupling", "program": "dft", "known_error": "We have no test on such magnets, and in our tests on 44 magnetic insulators of 3d metals HSE06 missed the measured gap by 0.7 eV on average."}, "notes": ["In our tests on eight semiconductors of Ru or Ir, HSE06's gaps were 0.3 eV wider than measured on average, and r²SCAN's were the nearer in six.", "HSE06's band edges were sought on its k-mesh, at points where the ground state's bands lie at or near their edges, and where its own levels pointed to a narrower gap. So a place that symmetry doesn't fix is usually taken from those bands, and is only rough.", "HSE06 with spin–orbit coupling isn't set up here for magnets.", "Spin–orbit coupling, which is left out, may change this gap.", "An atomic sphere holds only a third to three quarters of a 4d or 5d ion's spin.", "Coordinates of k are in the reciprocal axes of the conventional cell.", "The remaining notes are on the crystal's structure and ground state.", "r²SCAN binds monovalent Cu in oxides too weakly against divalent Cu and the metal, by about 0.1 eV for each Cu atom in our test against measurement. So it makes Cu₂O unstable against CuO and Cu, though the real one is stable.", "Without a U, r²SCAN can turn an insulating oxide or halide with moments into a metal.", "r²SCAN can give a metal moments that are too large, or that the real one lacks, and can choose the wrong order."], "caution": "Some of these results are doubtful; see the notes after them.", "values": {"band_gap_eV": 0.64, "gap_type": "indirect", "valence_top_at": "near k = (0.14, 1, −0.25)", "conduction_bottom_at": "Γ", "least_direct_gap_eV": 0.99, "least_direct_gap_at": "near k = (0.34, 0.11, 0.13)", "band_gap_with_spin_orbit_eV": null, "sizes_of_the_largest_moments_within_atomic_spheres_μB": {"Os": 0.79, "Cu": 0.65}}, "structure": {"cell": {"a": 6.688, "b": 9.471, "c": 7.313, "beta": 109.33}, "sites": [["Ba", "4e", 0, 0.3391, 0.25], ["Cu", "4e", 0, 0.6891, 0.25], ["Os", "4a", 0, 0, 0], ["O", "4e", 0, 0.0521, 0.25], ["O", "8f", 0.089, 0.1837, 0.5879], ["O", "8f", 0.2138, 0.4367, 0.9303]], "relaxed_in": "r²SCAN", "starting_structure": "a calculated one from the Alexandria database"}, "ground_state": {"method": "r²SCAN", "program": "dft", "energy_above_hull_meV_per_atom": 42, "band_gap_eV": 0.0, "band_gap_with_spin_orbit_eV": 0.0, "magnetic_order": "antiferromagnetic", "kind_of_order_is_decided_in_this_method": false}, "notes_on_the_results": {"notes": ["HSE06's run for the gap ends with other moments than the ground state's: the moment on one Cu goes from 0.00 to 0.65 μB.", "HSE06 can hold up moments and open a false gap in a compound of a 4d or 5d metal that is really a metal, as many ruthenates and molybdates are.", "The structure was relaxed as a metal's, since r²SCAN leaves it no gap.", "The remaining notes are on the crystal's structure and ground state.", "The magnetic order is undecided, since the lowest states are too close to rank with confidence."]}, "run_times": {"this_property": ["HSE06 single point with band energies, 5 runs (16 atoms, 84 k-points, spin-polarised): from 4.9 min (bands at 11 k-points) to 8.8 min (bands at 10 k-points) on 16 vCPUs (Intel Xeon), summing to 31 min.", "PBEsol+U single point, 4 runs (16 atoms, 18 k-points, spin-polarised): 20 to 30 s each on 4 vCPUs (Intel Xeon), summing to 1.7 min.", "PBEsol+U search for the lowest filling of the orbitals (16 atoms, 18 k-points, spin-polarised, light settings): 4.8 min on 4 vCPUs (Intel Xeon).", "PBEsol+U single point, 2 runs (16 atoms, 18 k-points, spin-polarised): 2.5 to 4.3 min each on 4 vCPUs (Intel Xeon).", "Together these used 9.3 vCPU-hours."]}}